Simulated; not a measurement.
{"formula": "SrLaFeTiO6", "space_group": "F-43m", "property": "electric field gradients and quadrupole couplings", "method": {"name": "r²SCAN+U (U = 2.5 eV on Fe and 1.4 eV on Ti)", "program": "dft", "known_error": "In our tests on 74 crystals, none a known magnet or with a U, 83 quadrupole couplings lay typically 10% from the measured ones, but small ones can be far off, and in four salts with nearly degenerate d orbitals Fe's Mössbauer splittings were mostly 1.6 to 3 times too large."}, "notes": ["The gradients are for atoms at rest. Vzz is the tensor's principal value of largest size. A coupling is the size of eQVzz/h, for the isotope's tabulated quadrupole moment Q (Stone, IAEA, INDC(NDS)-0833, 2021).", "The gradients are those of the magnetic state, whose order, uneven filling of the orbitals or slight distortion can give a site a gradient or an asymmetry that the structure's symmetry forbids. Where it makes a site's atoms differ, the largest is given. An NQR line leaves out the hyperfine field of that order, which would split it.", "The remaining notes are on the crystal's structure and ground state.", "In our tests on oxides, the gap in r²SCAN with a U missed measured ones by 0.5 eV on average, and was about as often too wide as too narrow.", "r²SCAN+U can choose the wrong magnetic order, or give one to a crystal that really has none."], "structure": {"cell": {"a": 7.842}, "sites": [["Sr", "4a", 0, 0, 0], ["La", "4b", 0.5, 0.5, 0.5], ["Fe", "4c", 0.25, 0.25, 0.25], ["Ti", "4d", 0.75, 0.75, 0.75], ["O", "24g", 0.5029, 0.25, 0.25]], "relaxed_in": "r²SCAN+U (U = 2.5 eV on Fe and 1.4 eV on Ti)", "starting_structure": "a calculated one from the Materials Project"}, "values": {"sites": {"Sr": {"Vzz_1e21_V_per_m2": 0.0}, "La": {"Vzz_1e21_V_per_m2": 0.0}, "Fe": {"Vzz_1e21_V_per_m2": 0.0}, "Ti": {"Vzz_1e21_V_per_m2": -0.042, "asymmetry": 0.0, "isotope": "49Ti", "quadrupole_coupling_size_MHz": 0.248, "highest_NQR_line_MHz": 0.053}, "O": {"Vzz_1e21_V_per_m2": -2.57, "asymmetry": 0.32, "Vzz_axis": "along ⟨110⟩", "isotope": "17O", "quadrupole_coupling_size_MHz": 1.59, "highest_NQR_line_MHz": 0.468}}}, "ground_state": {"method": "r²SCAN+U", "program": "dft", "energy_above_hull_meV_per_atom": 43, "magnetic_order": "antiferromagnetic"}, "notes_on_the_results": {"notes": ["By Löwdin's projections, O's p orbital along the axis of Vzz holds 1.72 electrons, and the two across it 1.66 each on average. These counts move charge from anions to cations, so they compare only between sites with like neighbours, and to about 0.03 electron. In our tests an imbalance of under 0.2 electron followed the gradient poorly."]}, "run_times": {"this_property": ["r²SCAN+U single point with electric field gradients (20 atoms, 256 k-points, spin-polarised): 35 s on 16 vCPUs (AMD EPYC).", "r²SCAN+U single point (20 atoms, 256 k-points, spin-polarised): 43 s on 16 vCPUs (AMD EPYC).", "Together these used 21 vCPU-minutes."]}}